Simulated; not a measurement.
{"formula": "WMoSe2S2", "space_group": "P-6m2", "property": "self-trapping of a carrier as a small polaron", "of": {"carrier": "hole"}, "method": {"name": "r²SCAN+rVV10 supercell at one k-point, searched from several distortions in PBEsol, with the carrier's self-interaction avoided by taking its energy from an orbital of the distorted, neutral cell and its forces from a run with a twentieth of it", "program": "VASP 6.6.1, with our DFT code for the permittivities", "known_error": "In 34 cases in oxides and halides, of which only three were free holes, it agreed with measurement on whether a carrier traps itself."}, "notes": ["A starting distortion around a single atom was calculated for Mo, Se and S, and for no other element.", "The values leave out spin–orbit coupling."], "caution": "The crystal's structure or ground state is in some doubt; see the notes after the results.", "structure": {"cell": {"a": 3.232, "c": 12.814}, "sites": [["W", "1a", 0, 0, 0], ["Mo", "1d", "1/3", "2/3", 0.5], ["Se", "2g", 0, 0, 0.3687], ["S", "2h", "1/3", "2/3", 0.1204]], "relaxed_in": "r²SCAN+rVV10", "starting_structure": "a calculated one from the Alexandria database"}, "values": {"trapping_energy_eV": 0.0}, "ground_state": {"method": "r²SCAN+rVV10", "program": "our DFT code", "energy_above_hull_meV_per_atom": 13, "magnetic_order": "none"}, "notes_on_the_results": {"notes": ["The supercell has 54 atoms, and its images lie 9.7 Å apart. In that cell, at one mean-value k-point, away from Γ, VASP relaxed six starting distortions with PBEsol, in which none bound the hole, and then the likeliest of them with r²SCAN+rVV10. In r²SCAN+rVV10, at that k-point, the undistorted cell's highest filled orbital is 45% on W, 28% on Mo, 15% on S and 13% on Se, counting only what lies within spheres about the atoms.", "No self-trapped hole was found. From the likeliest starting structure it spread too far to count as localised in both functionals, even when the forces that it exerts on the atoms were artificially increased. So the trapping energy is given as 0. A large polaron, wider than the cell, isn't ruled out.", "The remaining notes are on the crystal's structure and ground state.", "At its size, the gap in r²SCAN+rVV10 is typically 20 to 40% too narrow, by our tests, and can be under half the real one."]}, "run_times": {"this_property": ["Our DFT code, r²SCAN single point, 2 runs (6 atoms): 3 s (98 k-points) and 6 s (432 k-points) on 4 vCPUs (AMD EPYC).", "Our DFT code, r²SCAN single point with band energies, 2 runs (6 atoms, 300 k-points): 6 s (bands at 12 k-points) and 20 s (bands at 124 k-points) on 4 vCPUs (AMD EPYC).", "Our DFT code, r²SCAN DFPT Γ-point phonons, permittivity and Born charges with their ground state (6 atoms, 300 k-points, further k-points of its own for the field's response): 19 s on 16 vCPUs (AMD EPYC)."]}}